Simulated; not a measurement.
{"formula": "CsP2IO8", "space_group": "C2/m", "property": "orbital make-up of the electronic states", "method": {"name": "r²SCAN, with Löwdin's projections of the states", "program": "our DFT code", "known_error": "In our tests on 61 crystals, our DFT code and VASP agreed within 0.05 eV on a centre and 1 point on a share nine times in ten, but another choice of orbitals often changes a share by 10 to 60% of itself, and typically moves a centre by 0.1 eV, or by 0.3 for an early metal's d and 0.7 for a metal's p."}, "notes": ["Our DFT code projects the states on free atoms' orbitals, made orthogonal by Löwdin's method, and our own script averages over energy, so counts and shares are approximate.", "A shell's centre is the mean energy of the middle 80% of its filled states, over all its element's atoms, and its marks are the means around their 10% and 90% points. Its count includes its share of the bonds, so a formally empty shell has one too.", "What a shell has below the lowest energy that is counted, as in the 2s bands of N, O and F, is left out, so its count can be short.", "Energies are from the valence-band top, and states are counted down to −12 eV, or −17 for Cs 5p. A shell may have gaps between its marks, so its centre is a mean and needn't be a level. Weight in a distant band can pull a mark far out, and the centre too.", "The shares of the highest filled and the lowest empty state are means over any states that are degenerate with them. Those within 0.3 eV can differ, since a flatter band nearby can outweigh that state.", "The rest of the states lies in shells that aren't named, such as most elements' outer s, or in no orbital, as between the atoms. Most metals' empty p shells aren't projected on, so their neighbours' counts and shares take in part of that weight.", "The empty d shell of Cs isn't projected on, so the other atoms' shares take in part of that weight.", "These states are calculated without spin–orbit coupling, which would split Cs 5p and I 5p.", "The remaining notes are on the crystal's structure and ground state.", "The gap in r²SCAN is typically 20 to 30% too narrow, by our tests.", "With spin–orbit coupling a gap in r²SCAN is usually too narrow, so it needn't be nearer the real one than the gap without."], "values": {"filled_shells": {"Cs 5p": {"electrons_per_atom": 6.0, "centre_eV": -5.76, "lower_mark_eV": -6.0, "upper_mark_eV": -4.6}, "P 3p": {"electrons_per_atom": 1.1, "centre_eV": -5.34, "lower_mark_eV": -8.4, "upper_mark_eV": -2.2}, "I 5p": {"electrons_per_atom": 2.1, "centre_eV": -7.83, "lower_mark_eV": -9.9, "upper_mark_eV": -3.4}, "O 2p": {"electrons_per_atom": 4.9, "centre_eV": -3.28, "lower_mark_eV": -7.5, "upper_mark_eV": -0.9}}, "shares_within_0.3_eV_of_the_valence_band_top_percent": {"O 2p": 83, "the rest": 17}, "shares_within_0.3_eV_of_the_conduction_band_bottom_percent": {"I 5p": 52, "O 2p": 23, "P 3p": 4, "the rest": 20}, "shares_of_the_highest_filled_state_percent": {"O 2p": 83, "the rest": 17}, "shares_of_the_lowest_empty_state_percent": {"I 5p": 52, "O 2p": 22, "P 3p": 3, "the rest": 23}}, "structure": {"cell": {"a": 8.324, "b": 5.35, "c": 8.983, "beta": 96.42}, "sites": [["Cs", "2a", 0, 0, 0], ["P", "4i", 0.3764, 0, 0.6886], ["I", "2c", 0, 0, 0.5], ["O", "4i", 0.2482, 0, 0.5469], ["O", "4i", 0.3151, 0, 0.8367], ["O", "8j", 0.0139, 0.2649, 0.33]], "relaxed_in": "r²SCAN", "starting_structure": "a calculated one from the Alexandria database"}, "ground_state": {"method": "r²SCAN", "program": "our DFT code", "energy_above_hull_meV_per_atom": 29, "magnetic_order": "none"}, "notes_on_the_results": {"notes": ["The highest energy at which Cs 5p holds most of the states is −5.56 eV, with no empty range between that and the next filled states."]}, "run_times": {"this_property": ["Our DFT code, r²SCAN single point with density of states (12 atoms, 108 k-points, 1,183-point k-mesh for the density of states): 54 s on 16 vCPUs (Intel Xeon)."]}}